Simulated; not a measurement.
{"formula": "Tl2BaNb2O7", "space_group": "C2/m", "property": "orbital make-up of the electronic states", "method": {"name": "r²SCAN+rVV10, with Löwdin's projections of the states", "program": "our DFT code", "known_error": "In our tests on 61 crystals, our DFT code and VASP agreed within 0.05 eV on a centre and 1 point on a share nine times in ten, but another choice of orbitals often changes a share by 10 to 60% of itself, and typically moves a centre by 0.1 eV, or by 0.3 for an early metal's d and 0.7 for a metal's p."}, "notes": ["Our DFT code projects the states on free atoms' orbitals, made orthogonal by Löwdin's method, and our own script averages over energy, so counts and shares are approximate.", "A shell's centre is the mean energy of the middle 80% of its filled states, over all its element's atoms, and its marks are the means around their 10% and 90% points. Its count includes its share of the bonds, so a formally empty shell has one too.", "What a shell has below the lowest energy that is counted, as in the 2s bands of N, O and F, is left out, so its count can be short.", "Energies are from the valence-band top, and states are counted down to −12 eV, or −17 for Tl 6s and Ba 5p. A shell may have gaps between its marks, so its centre is a mean and needn't be a level. Weight in a distant band can pull a mark far out, and the centre too.", "The shares of the highest filled and the lowest empty state are means over any states that are degenerate with them. Those within 0.3 eV can differ, since a flatter band nearby can outweigh that state.", "The rest of the states lies in shells that aren't named, such as most elements' outer s, or in no orbital, as between the atoms. Most metals' empty p shells aren't projected on, so their neighbours' counts and shares take in part of that weight.", "The empty d shell of Ba is projected on for the shares, and not for the counts.", "The d shell of Ba is wide enough to take in part of the neighbours' states, so its weight in the filled states can be too high.", "These states are calculated without spin–orbit coupling, which would split Ba 5p and Tl 6p.", "The remaining notes are on the crystal's structure and ground state.", "The gap in r²SCAN+rVV10 is typically 20 to 30% too narrow, by our tests."], "structure": {"cell": {"a": 5.713, "b": 5.681, "c": 11.465, "beta": 100.59}, "sites": [["Tl", "4i", 0.187, 0, 0.3942], ["Ba", "2a", 0, 0, 0], ["Nb", "4i", 0.4118, 0, 0.8094], ["O", "2b", 0, 0.5, 0], ["O", "4i", 0.3826, 0, 0.6463], ["O", "8j", 0.1902, 0.2509, 0.8239]], "relaxed_in": "r²SCAN+rVV10", "starting_structure": "a calculated one from the Alexandria database"}, "values": {"filled_shells": {"Tl 6s": {"electrons_per_atom": 1.8, "centre_eV": -3.19, "lower_mark_eV": -5.7, "upper_mark_eV": -0.5}, "Tl 6p": {"electrons_per_atom": 0.6, "centre_eV": -3.41, "lower_mark_eV": -5.6, "upper_mark_eV": -1.2}, "Ba 5p": {"electrons_per_atom": 5.9, "centre_eV": -10.54, "lower_mark_eV": -10.8, "upper_mark_eV": -8.4}, "Nb 4d": {"electrons_per_atom": 2.6, "centre_eV": -4.06, "lower_mark_eV": -5.6, "upper_mark_eV": -2.3}, "O 2p": {"electrons_per_atom": 4.9, "centre_eV": -2.59, "lower_mark_eV": -5.0, "upper_mark_eV": -0.9}}, "shares_within_0.3_eV_of_the_valence_band_top_percent": {"O 2p": 61, "Tl 6s": 33, "Nb 4d": 3, "Tl 6p": 1, "the rest": 2}, "shares_within_0.3_eV_of_the_conduction_band_bottom_percent": {"Nb 4d": 87, "O 2p": 10, "Ba 5d": 1, "the rest": 1}, "shares_of_the_highest_filled_state_percent": {"O 2p": 61, "Tl 6s": 33, "Nb 4d": 2, "Tl 6p": 1, "the rest": 2}, "shares_of_the_lowest_empty_state_percent": {"Nb 4d": 88, "O 2p": 9, "Ba 5d": 3, "the rest": 1}}, "ground_state": {"method": "r²SCAN+rVV10", "program": "our DFT code", "energy_above_hull_meV_per_atom": 0, "magnetic_order": "none"}, "notes_on_the_results": {"notes": ["The highest energy at which Ba 5p holds most of the states is −10.31 eV, and the next band begins 0.15 eV above that."]}, "run_times": {"this_property": ["Our DFT code, r²SCAN+rVV10 single point with density of states, 2 runs (12 atoms, 147 k-points, 980-point k-mesh for the density of states): 17 to 32 s each on 16 vCPUs.", "Of these, the runs added for the analysis of the shells (methods run: r²SCAN+rVV10) used 8.5 vCPU-minutes.", "Of these, the runs added for the analysis of the band edges (methods run: r²SCAN+rVV10) used 4.5 vCPU-minutes.", "A calculation may also rest on runs that weren't added for it."]}}